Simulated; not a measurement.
{"formula": "CaMnGe2O6", "space_group": "C2/c", "property": "relaxed structure and formation energy", "method": {"name": "r²SCAN+U (U = 1.7 eV on Mn)", "program": "dft", "known_error": "On oxides and halides with a U in our tests, it missed measured formation enthalpies by 0.03 eV per atom and volumes by 1% on average. Its competing phases and elements may have used any of our builds. Put on one zero, their energies agreed within 0.13 meV per atom in nine of ten, but about one magnetic run in fifty ended in another state."}, "notes": ["The hull is built from a list of measured and predicted phases of these elements, in the same method. Most of those were relaxed by a learned potential and then loosely by DFT, which in a few left the potential's cell as it was.", "The energies of the metals with a U, and of O₂, F₂ and Cl₂, each have a shift that is fitted to measured formation enthalpies.", "A label such as O1 counts that element's sites, in the structure's order.", "The formation energy is relative to fcc Ca, Mn's fitted energy, diamond Ge and O₂'s fitted energy.", "Our list of phases has no other structure of this formula, so none was compared.", "The relaxed crystal is itself among the listed phases, one from the Materials Project.", "In our tests on oxides of divalent Mn or Ni, the gap in r²SCAN with a U was mostly too narrow, by up to 1.8 eV.", "r²SCAN+U can choose the wrong magnetic order, or give one to a crystal that really has none."], "values": {"formation_energy_eV_per_atom": -2.325, "energy_above_hull_meV_per_atom": 0, "band_gap_eV": 1.96, "gap_is_direct": false, "least_direct_gap_eV": 2.21, "density_g_per_cm3": 4.5, "volume_Å3_per_atom": 12.42, "magnetic_order": "antiferromagnetic", "kind_of_order_is_decided_in_this_method": true, "net_moment_μB_per_formula_unit": 0.0, "dimensions_of_bonding": 3, "is_polar": false, "nearest_neighbours_Å": {"Ge–O": 1.71, "Mn–O": 2.12, "Ca–O": 2.34}, "neighbours": {"Ca": "8 O at 2.34 to 2.74 Å", "Mn": "6 O (2 at 2.12, 2 at 2.18 and 2 at 2.23 Å) [MnO₆ octahedron, angles 80 to 99°]", "Ge": "4 O at 1.71 to 1.82 Å [GeO₄ tetrahedron, angles 101 to 119°]", "O1": "1 Ge at 1.73 Å, 2 Mn at 2.18 and 2.23 Å and 1 Ca at 2.38 Å", "O2": "1 Ge at 1.71 Å, 1 Mn at 2.12 Å and 1 Ca at 2.34 Å", "O3": "2 Ge at 1.80 and 1.82 Å (129° apart) and 2 Ca at 2.62 and 2.74 Å"}, "shortest_distances_of_other_pairs_Å": {"Mn–Mn": 3.19, "Ca–Ge": 3.25, "Ge–Ge": 3.26, "Ca–Mn": 3.36, "Mn–Ge": 3.43}, "lowest_mixture_of_other_formulas": [{"formula": "CaGe2O5", "space_group": "Pbam", "share_of_atoms": 0.4, "formation_energy_eV_per_atom": -2.377, "structure_is_from": "the Materials Project"}, {"formula": "CaMnGeO4", "space_group": "Pnma", "share_of_atoms": 0.35, "formation_energy_eV_per_atom": -2.465, "structure_is_from": "the Materials Project"}, {"formula": "MnGeO3", "space_group": "R-3", "share_of_atoms": 0.25, "formation_energy_eV_per_atom": -1.996, "structure_is_from": "the Materials Project"}], "energy_above_that_mixture_meV_per_atom": -12}, "measured": ["Measured: band gap 3.44 eV (powder, diffuse reflectance)."], "structure": {"cell": {"a": 10.294, "b": 9.107, "c": 5.465, "beta": 104.16}, "sites": [["Ca", "4e", 0, 0.1938, 0.25], ["Mn", "4e", 0, 0.5909, 0.25], ["Ge", "8f", 0.2139, 0.098, 0.7667], ["O", "8f", 0.1133, 0.4033, 0.1426], ["O", "8f", 0.1338, 0.2569, 0.6477], ["O", "8f", 0.1432, 0.0324, 0.0171]], "relaxed_in": "r²SCAN+U (U = 1.7 eV on Mn)", "before_relaxation": {"source": "a calculated one from the Materials Project", "space_group": "P2_1/c", "cell": {"a": 10.431, "b": 9.336, "c": 5.384, "beta": 104.71}, "sites": [["Ca", "4e", 0.2278, 0.0508, 0.0263], ["Mn", "4e", 0.2635, 0.6591, 0.0333], ["Ge", "4e", 0.0195, 0.1493, 0.3875], ["Ge", "4e", 0.4569, 0.1544, 0.6786], ["O", "4e", 0.0873, 0.5193, 0.8433], ["O", "4e", 0.1057, 0.2413, 0.6784], ["O", "4e", 0.1445, 0.6667, 0.3033], ["O", "4e", 0.3643, 0.0146, 0.7471], ["O", "4e", 0.3691, 0.6489, 0.7399], ["O", "4e", 0.4007, 0.1921, 0.3358]]}}, "notes_on_the_results": {"notes": ["DFT reaches this structure both by itself and after a learned potential has taken the relaxation's first steps. No distortion of lower symmetry was looked for, except any that an order of spins or orbitals brings, so the crystal may be unstable against one.", "The crystal's relaxation began in space group P2_1/c with 40 atoms in the primitive cell, and ended within 0.03 Å of the higher symmetry of space group C2/c.", "Through its 8 O, Ca shares edges with 2 Ca, 3 Mn and 4 Ge, and corners with 4 Ge. Through its 6 O, Mn shares edges with 3 Ca and 2 Mn, and corners with 6 Ge. Through its 4 O, Ge shares edges with 2 Ca, and corners with 2 Ca, 3 Mn and 2 Ge (Ge–O–Ge 129°).", "The CaGe₂O₅ in the mixture lies 2 meV per atom below a measured form, which is in space group P-1 (COD 8103645).", "Occupations of the d shells' natural orbitals, out of 1 for each spin, with U = 1.7 eV on Mn: Mn, majority 1.00 × 3, 0.99 × 2 and minority 0.09 × 2, 0.03 × 2, 0.02.", "The band gap is indirect, from the zone-boundary point k = (1, 0, 0) to Γ. The least direct gap lies at Γ. Here k is in the reciprocal axes of the conventional cell."]}, "run_times": {"relaxation_and_ground_state": ["The learned potential PET-OMat, first guess at the structure, which DFT may not use (40 atoms): 12 s on 4 vCPUs (Intel Xeon).", "r²SCAN+U single point, 18 runs (spin-polarised): from 7 s (40 atoms, 20 k-points, light settings) to 39 s (20 atoms, 144 k-points) on 16 vCPUs, summing to 5.0 min.", "r²SCAN+U relaxation, 6 runs (40 atoms, spin-polarised): from 20 s (20 k-points, 5 steps) to 71 s (20 k-points, 7 steps) on 16 vCPUs, summing to 4.5 min.", "r²SCAN+U single point with band energies, 2 runs (20 atoms, 144 k-points, spin-polarised): 17 s (bands at 15 k-points) and 44 s (bands at 87 k-points) on 16 vCPUs.", "Together these used 2.8 vCPU-hours."]}}